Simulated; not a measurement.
{"formula": "CuSeO4", "space_group": "C2/c", "property": "band gap", "method": {"name": "HSE06, without phonons or spin–orbit coupling", "program": "dft", "known_error": "In our tests on nine magnetic oxides of copper, HSE06's gap was always wider than the measured one, by 1.4 eV on average."}, "notes": ["The least direct gap is taken within one spin.", "HSE06's band edges were sought on its k-mesh, at points where the ground state's bands lie at or near their edges, and where its own levels pointed to a narrower gap. So a place that symmetry doesn't fix is usually taken from those bands, and is only rough.", "Excitations within a partly filled d shell can absorb light far below this gap.", "Coordinates of k are in the reciprocal axes of the conventional cell.", "The remaining notes are on the crystal's structure and ground state.", "r²SCAN binds monovalent Cu in oxides too weakly against divalent Cu and the metal, by about 0.1 eV for each Cu atom in our test against measurement. So it makes Cu₂O unstable against CuO and Cu, though the real one is stable.", "r²SCAN can choose the wrong magnetic order, or give one to a crystal that really has none."], "caution": "The crystal's structure or ground state is in some doubt; see the notes after the results.", "structure": {"cell": {"a": 7.896, "b": 5.691, "c": 7.679, "beta": 96.35}, "sites": [["Cu", "4c", 0.25, 0.25, 0], ["Se", "4e", 0, 0.0754, 0.25], ["O", "8f", 0.0242, 0.2397, 0.0768], ["O", "8f", 0.1766, 0.0816, 0.787]], "relaxed_in": "r²SCAN", "starting_structure": "a calculated one from the Alexandria database"}, "values": {"band_gap_eV": 3.89, "gap_type": "between opposite spins", "valence_top_at": "zone-boundary point k = (1, 0, 0)", "conduction_bottom_at": "near k = (0.83, 0, −0.33)", "least_direct_gap_eV": 4.5, "least_direct_gap_at": "zone-boundary point k = (1, 0, 0)", "sizes_of_the_largest_moments_within_atomic_spheres_μB": {"Cu": 0.76}}, "measured": ["Measured on CuSeO4 (Pnma): ordered moment 0.9 μB (for Cu, 7.2 K).", "Measured on CuO4Se (Pnma): ordered moment 0.9 μB (for Cu, give or take 0.1, at 7.2 K, by neutron diffraction, on a powder)."], "ground_state": {"method": "r²SCAN", "program": "dft", "energy_above_hull_meV_per_atom": 7, "band_gap_eV": 1.55, "magnetic_order": "ferromagnetic"}, "notes_on_the_results": {"notes": ["The valence top is in the majority spin, and the conduction bottom in the other.", "The remaining notes are on the crystal's structure and ground state.", "The crystal lies 7 meV per atom above another structure of this formula, one from the Materials Project in space group Pnma."]}, "run_times": {"this_property": ["HSE06 single point with band energies (12 atoms, 48 k-points, bands at 5 k-points, spin-polarised): 30 s on 16 vCPUs (AMD EPYC)."]}}